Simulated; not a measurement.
{"formula": "CaAuZn3", "space_group": "Cmcm", "property": "Bader charges", "method": {"name": "r²SCAN, with Bader's analysis of the density", "program": "our DFT code", "known_error": "In our tests on over 100 crystals, our DFT code's and VASP's mean charges of an element differed by 0.01 e in the median, and by about 0.3 e at most, in perchlorates, where our DFT code's match a calculation with all the electrons."}, "notes": ["Sites are numbered by element in the order of the structure's list, and are given only where an element's atoms differ by 0.05 e or more.", "A Bader charge is not an oxidation state: in a salt it's usually smaller, and in an alloy it also counts how the atoms share the space.", "Our own script averages the atoms' charges, and gives any maximum of the density on a bond between two like atoms of a non-metal or metalloid to those atoms.", "Electrons between the atoms, as in an electride, count as an atom's unless the density has a maximum there.", "The values leave out spin–orbit coupling."], "structure": {"cell": {"a": 5.807, "b": 11.418, "c": 5.789}, "sites": [["Ca", "4c", 0, 0.2519, 0.25], ["Au", "4c", 0, 0.6403, 0.25], ["Zn", "4c", 0, 0.8636, 0.25], ["Zn", "8e", 0.2417, 0, 0]], "relaxed_in": "r²SCAN", "starting_structure": "a calculated one from the Alexandria database"}, "values": {"mean_charges_e": {"Ca": 1.44, "Au": -1.25, "Zn": -0.06}, "charges_of_unlike_sites_e": {"Zn1": -0.31, "Zn2": 0.06}, "mean_basin_volumes_Å3": {"Ca": 14.2, "Au": 28.4, "Zn": 17.8}}, "ground_state": {"method": "r²SCAN", "program": "our DFT code", "energy_above_hull_meV_per_atom": 38, "magnetic_order": "none"}, "run_times": {"this_property": ["Our DFT code, r²SCAN single point with Bader charges (10 atoms, 432 k-points): 37 s on 4 vCPUs (Intel Xeon)."]}}